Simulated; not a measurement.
{"property": "core-level binding energies and their shifts (XPS)", "surface": "bare Ru(0001)", "species": "SiH4 (silane), after a reaction on the surface. It is split into SiH (bonded to the surface's Ru) and 3 × H (bonded to the surface's Ru). Within the adsorbate 3 Si–H bonds opened.", "structure_from": "r²SCAN+rVV10 in our DFT code relaxed it, after a search with a learned potential. That search was for the whole adsorbate and met this product on the way, so other products may lie lower, and the barrier to it wasn't calculated. In that functional it lies at -3.78 eV from the clean slab and the free adsorbate.", "series": ["Core levels of the products of the adsorption of the hydrides of Si, P, S and Cl on bare Ru(0001), changing the element", "Core levels of the products of the adsorption of the chlorosilanes on bare Ru(0001), changing the number of Cl", "Core levels of the products of the adsorption of the methylsilanes on bare Ru(0001), changing the number of methyl groups", "Core levels of the products of the adsorption of the dimethylaminosilanes on bare Ru(0001), changing the number of amino groups", "Core levels of the products of the adsorption of SiHx on bare Ru(0001), changing the number of H", "Core levels of the products of the adsorption of the compounds SiX4 on bare Ru(0001), changing the ligands", "Core levels of the products of the adsorption of the compounds MH4 on bare Ru(0001), changing the central atom M", "Core levels of the products of the adsorption of SiH4 on the close-packed faces of bare metals, changing the metal", "Core levels of the products of the adsorption of SiH4 on the metals, nitrides and oxides that meet in selective deposition, changing the surface", "Core levels of the products of the adsorption of SiH4 on Ru(0001), changing how the surface is ended"], "slab": "The slab was cut from the bulk crystal, with 4 atomic layers. The lowest 2 are held at the bulk's places. Here its cell has 64 Ru, Si and 4 H in all, on 1.01 nm², which makes 0.99 of the added species per nm².", "definition": "A binding energy is the energy that takes one electron out of that atom's core shell, with the other electrons relaxed and the nuclei held, as in the main line of an X-ray photoelectron spectrum (XPS). It counts from the Fermi level. For a shift from a gas, the clean face's work function is added. A shift is this line less the other, so that a positive one is a higher binding energy. Its initial-state part is the change in the depth of the shell's Kohn–Sham level without a hole, and its final-state part is the rest, which is negative where the hole is better screened. Satellites, multiplets and vibrations are left out.", "method": "Plane-wave PAW DFT in VASP 6.6.1, in r²SCAN, RPBE and PBEsol, all on that one structure, with a cutoff of 450 eV, real-space projectors, Gaussian smearing of 0.15 eV, a shifted 3×3 mesh, and the Coulomb kernel cut off across the vacuum. The PAW files are Ru, Si_GW and H. Each energy is the difference of two self-consistent total energies, with and without the hole (ΔSCF). The hole is spherical and has no spin, and the rest of the core is frozen. The runs have no spin. The electron goes to the Fermi level. Our own classical correction, for a charge and its mirror image with the calculated dipole, takes out the repulsion of the hole's periodic images. Charges are Bader's, from critic2, and count the hole's own. They're only a rough guide to a shift, since a hole makes its atom's basin swell, and the border between two atoms of one element moves easily. So a species' gain of Bader electrons overstates what the hole draws from the slab, most of all where its atom is bonded to the surface. A bond here is a distance within about 0.4 Å of the sum of two covalent radii. For H that is 0.3 Å, so a line's fragment may be named without an H that bridges to the surface.", "scale": "The calculation gives only differences, so each functional is made to match one measured line of each element, which no shift depends on: Si 2p3/2 at 107.1 eV in SiH4 gas (our estimate from the 107.3 eV that Ozaki et al., 2016 give for Si 2p, which we take for the doublet's centre); Ru 3d5/2 at 280 eV from the Fermi level in ruthenium (as given by the X-Ray Data Booklet).", "known_errors": "Our lab check was on faces of metals, clean and with atoms or small molecules. r²SCAN missed 19 measured shifts of the substrate's own top atoms by 0.07 eV on average, or 20% of their mean size (RPBE by 0.06 eV and PBEsol by 0.06 eV), and by 0.1 at most, and had the right sign in 15 of the 15 of 0.2 eV or more. It missed 34 binding energies by 0.20 eV on average, or 0.05% (RPBE by 0.26 eV and PBEsol by 0.27 eV), and by 0.7 at most. In a change of those from one species or surface to another it missed by 0.29 eV, or 23% of the changes' mean size. That met our own marks. It had no case like this one, with such a species on this sort of substrate, so these values' errors may be larger. On the molecules by which we chose the PAW files, r²SCAN's shifts differed on average from those of all-electron PySCF, whose whole core relaxes, by 0.18 eV for Si (7%; 6 molecules; 0.11 eV in the final-state part alone) and 0.34 eV for Ru (5%; 3 molecules; 0.07 eV in the final-state part alone). In tests on Al, Cu or Ru, a line moved by 0.02 eV on average and 0.07 at most with the holes twice as far apart, at the same coverage (6 holes, in PBEsol); by 0.01 eV on average and 0.02 at most with a finer k-mesh (6 holes, in PBEsol); by 0.04 eV on average and 0.14 at most with a cutoff of 600 eV and exact projectors (6 holes, in r²SCAN). At the top of a tall species the holes' distance moved one by 0.11 eV. No thicker slab of a metal was tested. No shift of a surface species from a free molecule was checked against measurements, and such a one also has the error of the face's vacuum level. The lines are for this coverage, and include the field of the species in the other cells. In three PBEsol tests outside metals, a quarter of the coverage moved a line by 0.14 to 0.37 eV, or 14 to 27% of the species' change to the vacuum level. A line also depends on its structure: bonds 0.02 Å shorter moved one molecule's Hf 4f by 0.22 eV.", "substrate": {"about": "Its own lines are of a hole in a supercell of 96 atoms of the bulk crystal, at the slab's calculated lattice. The scales' crystals have lattices of their own, so even a pure metal's line can differ a little from the one that sets its scale.", "binding_energy_eV": {"Ru 3d5/2": {"r²SCAN": 279.99, "RPBE": 280.0, "PBEsol": 279.99}}, "clean_face's_work_function_eV": {"r²SCAN": 5.05, "RPBE": 4.87, "PBEsol": 5.17}, "work_function_with_the_species_in_r²SCAN_eV": 4.86}, "lines": [{"line": "Si 2p3/2", "atom": "Si1", "which_is": "Si in SiH, bonded to H, and to 3 Ru of the surface", "atoms_like_it_with_itself": 1, "bond_lengths_ang": {"H": [1.49], "surface Ru": [2.35, 2.35, 2.35]}, "height_over_the_clean_face's_outermost_heavy_atom_ang": 1.8, "binding_energy_eV": {"r²SCAN": 99.18, "RPBE": 99.24, "PBEsol": 99.32}, "shifts": [{"from": "free SiH4's Si bonded to 4 H", "eV": {"r²SCAN": -2.88, "RPBE": -2.99, "PBEsol": -2.61}, "initial-state_part_in_r²SCAN_eV": 1.08, "final-state_part_in_r²SCAN_eV": -3.96}], "in_r²SCAN": {"bader_charge_without_and_with_the_hole_e": [1.43, 0.33], "species'_gain_of_bader_electrons_with_the_hole": 1.75, "correction_for_the_hole's_images_already_included_eV": 0.0}}, {"line": "Ru 3d5/2", "atom": "Ru2", "which_is": "surface Ru bonded to H and 9 Ru, and to Si of the species", "atoms_like_it_with_itself": 3, "bond_lengths_ang": {"H": [1.8], "Ru": "2.62 to 2.83", "species Si": [2.35]}, "height_over_the_clean_face's_outermost_heavy_atom_ang": 0.1, "binding_energy_eV": {"r²SCAN": 279.64, "RPBE": 279.65, "PBEsol": 279.63}, "shifts": [{"from": "the substrate's own line", "eV": {"r²SCAN": -0.36, "RPBE": -0.35, "PBEsol": -0.36}, "initial-state_part_in_r²SCAN_eV": -0.37, "final-state_part_in_r²SCAN_eV": 0.01}], "in_r²SCAN": {"bader_charge_without_and_with_the_hole_e": [-0.19, -0.47], "range_of_the_like_atoms'_initial-state_shifts_from_this_one_eV": [0.0, 0.08], "correction_for_the_hole's_images_already_included_eV": 0.0}}, {"line": "Ru 3d5/2", "atom": "Ru3", "which_is": "surface Ru bonded to H and 9 Ru", "atoms_like_it_with_itself": 4, "bond_lengths_ang": {"H": [1.95], "Ru": "2.57 to 2.72"}, "height_over_the_clean_face's_outermost_heavy_atom_ang": 0.0, "binding_energy_eV": {"r²SCAN": 279.69, "RPBE": 279.7, "PBEsol": 279.71}, "shifts": [{"from": "the substrate's own line", "eV": {"r²SCAN": -0.3, "RPBE": -0.3, "PBEsol": -0.29}, "initial-state_part_in_r²SCAN_eV": -0.23, "final-state_part_in_r²SCAN_eV": -0.07}], "in_r²SCAN": {"bader_charge_without_and_with_the_hole_e": [0.02, -0.26], "correction_for_the_hole's_images_already_included_eV": 0.0}}], "agreement_of_the_functionals": {"shifts_whose_sign_they_agree_on": 3, "shifts_whose_sign_they_disagree_on": 0, "their_mean_span": "0.14 eV, or 12% of the shifts' mean size"}, "clean_face's_top_atoms'_binding_energies_in_r²SCAN_eV": ["Ru bonded to 9 Ru, 0.0 Å deep: 279.65", "Ru bonded to 12 Ru, 2.0 Å deep: 280.16"], "structure": {"about": "In Å, with z along the outward normal. The atoms with lines are numbered, and the rest of the species and the slab's nearest atoms follow.", "cell_ang": [[10.788, 0.0, 0.0], [-5.394, 9.343, 0.0], [0.0, 0.0, 20.0]], "atoms": ["Si1 0.00 0.00 0.00", "Ru2 0.02 1.63 -1.69", "Ru3 4.08 -0.76 -1.77", "H 0.01 0.00 1.49", "H 0.01 3.09 -0.64", "H -1.60 -0.93 -0.04", "H 2.68 -1.53 -0.65", "Ru 1.42 -0.80 -1.70", "Ru -1.40 -0.81 -1.70", "Ru 5.42 0.01 -3.82", "Ru 4.06 -2.32 -3.83", "Ru 2.72 0.02 -3.83", "Ru -1.32 2.34 -3.83", "Ru 1.37 2.35 -3.84", "Ru 1.38 3.92 -1.77", "Ru 6.74 -0.77 -1.79", "Ru -1.34 3.92 -1.76", "Ru 5.41 1.56 -1.78", "Ru 5.42 -3.10 -1.79", "Ru 0.03 0.02 -3.85", "Ru 2.74 1.59 -1.78", "Ru 2.72 -3.12 -1.77", "Ru -2.71 1.58 -1.78"]}, "run_times": ["the ground state of a slab in VASP, in PBEsol and then RPBE and then r²SCAN (69 atoms): 1,193 s on 16 vCPUs (AMD EPYC).", "a core hole of a slab in VASP, in PBEsol and then RPBE and then r²SCAN, 3 runs (69 atoms): 1,040 to 1,772 s each on 16 vCPUs (AMD EPYC)."]}